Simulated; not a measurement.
{"fragment": "Ir(acac)(CO)2", "formula": "IrC7H7O4", "covered_by": "NH*, 9 in the cell, or 5.6 a nm²", "abbreviations": {"acac": "acetylacetonate, C5H7O2"}, "face": "Ir(111)", "about": "Part of a network of reactions for the thermal atomic layer deposition of Ir on itself. The slab was cut from the crystal at rev-vdW-DF2's lattice (a = 3.859 Å), and is 11.1 Å thick, with its lowest 67% of atoms held. In rev-vdW-DF2's tests of this slab with Cl, CO and an adatom, a finer k-mesh than the energies' moved an energy of adsorption by up to 0.02 eV (1.0%), a wider cell (where the site was the same) by 0.05 eV (2.3%), and more held layers by 0.06 eV (2.9%), where the percentages are of those energies' mean size.", "method": "Plane-wave PAW DFT in our DFT code. rev-vdW-DF2 made the structures and vibrations, from starts that learned potentials proposed, and r²SCAN+rVV10, optB88-vdW and RPBE are single points on those structures. optB88-vdW is close kin to rev-vdW-DF2, so their agreement shows little. RPBE has no dispersion, so it binds large fragments too weakly, to the slab and to each other. A star marks what is adsorbed. Energies are electronic, with no zero-point energy unless they say so. PET-MAD ran with D3 dispersion. The slab is Ir150, with its lowest 100 atoms held, in a cell of 1.61 nm² by 30 Å, with a dipole correction. Its k-mesh is 2×2 shifted for structures and 3×3 shifted for energies, which are extrapolated from a Gaussian smearing of 0.2 eV. Each energy had a search for lower electronic states. rev-vdW-DF2's also tested for a magnet, and the other methods have spin only where it found one. In a bond or a structure the slab's atoms are marked (s) and the layer's (l), and z is from the slab's highest atom under the layer alone. Atoms count as bonded within 1.22 times the sum of their covalent radii plus 0.1 Å, and hollows of different stacking aren't told apart. Wavenumbers are with the slab held still, so by the reduced mass the stretch of a bond to one of its atoms is too low, by up to about half where that atom is much the lighter. The layer is held still too, so the stretch of a heavy atom's bond to one of its light atoms can be several times too low. The layer's copies are spectators, and whatever the equation names is added to them. Every structure has that same count, which stay whole on the slab but are arranged anew, and its energy is taken against the layer alone, as its own search arranged it, which needn't be the lowest way. What is added can squeeze the spectators into the rest of a small cell, which can cost more than on a wide face at this coverage. Only a metal atom that is added, bare or in a complex, may bond to spectators, and not if one of its ligands is their like. Any other bond to one counts as another species, and so as another step. Whether such a layer would form, or last at a process's temperature, isn't tested here.", "the_layer_alone_in_rev-vdW-DF2": {"copies_by_their_bonds": {"N to 3 Ir": 9}}, "known_errors": ["Against 9 binding energies of H, O and small molecules on Ru, Rh and Ir, derived from measurements, the mean absolute error was 0.33 eV (29% of the mean size) in rev-vdW-DF2, 0.49 (43%) in r²SCAN+rVV10, 0.33 (29%) in optB88-vdW and 0.29 (25%) in RPBE. In rev-vdW-DF2, all of them were too strong. RPBE's error is mostly that of NH₃ and two alkanes, which it binds too weakly or not at all. In rev-vdW-DF2, 7 differences between them of over 0.2 eV (0.61 on average) were 25% off, and 100% had the right sign. So rev-vdW-DF2 missed our pass mark (0.2 eV and 25%, with differences under 50% off and 85% right in sign). Trends between faces are barely tested. No measured case had a halogen, a precursor or a large ligand, or was on Mo or a compound.", "In all 26 whole reactions that were checked against tabulated enthalpies (of metal halides, carbonyls and RuO₄), all four methods put the way from the gaseous precursor to the film too far uphill, by a mean 1.6 to 1.9 eV a molecule (47% to 57% of the mean size). Their spread doesn't show this error, and how it's shared among the steps is unknown.", "That check is of clean faces. Among spectators only two values were checked, water's binding among O on Ru and CO's barrier to burning among O on Rh (with 0.44 of a layer, against the measured 0.5), and the mean absolute error was 0.18 eV (20% of the mean size) in rev-vdW-DF2, 0.33 (37%) in r²SCAN+rVV10, 0.18 (21%) in optB88-vdW and 0.27 (30%) in RPBE. These are too few for a pass.", "A lower arrangement may exist. A fragment that is no step's reactant has seldom had such a start.", "Of 161 random states and tops on covered faces, a search twice as long from another seed found one lower by over 0.1 eV for 29 (18%), by 1.12 eV at most, and only a higher one for 25. It found one for 1 of the 2 that had none.", "In 14 random cases with no spin in the narrower cells, VASP's r²SCAN+rVV10 gave the saddles' heights over their two ends within 0.008 eV of this program's on average (1.0% of their mean size), and 0.04 eV at worst."], "search": "The learned potential PET-MAD relaxed 56 starts, and then 32 changes to the lowest. The starts brought the free molecule down onto the layer or into a hole in it, or took its poses from the clean face, so a lower form may lie behind a barrier. Another learned potential relaxed the lowest again. DFT relaxed 7 of the proposed structures. The given state is from one that was taken from the path of a step.", "reaction": "Ir(acac)(CO)2(g) → Ir(acac)(CO)2*", "its_energy_eV": {"covered": {"rev-vdW-DF2": -2.39, "r²SCAN+rVV10": -2.96, "optB88-vdW": -2.46, "RPBE": -0.09, "range": "2.87 eV, 145% of their mean size (0.57 eV without RPBE)", "signs": "agree"}, "clean": {"rev-vdW-DF2": -2.99, "r²SCAN+rVV10": -3.57, "optB88-vdW": -3.0, "RPBE": -0.96}}, "rise_from_the_clean_face_eV": {"rev-vdW-DF2": 0.6, "r²SCAN+rVV10": 0.6, "optB88-vdW": 0.54, "RPBE": 0.87, "range": "0.33 eV, 51% of their mean size (0.06 eV without RPBE)", "signs": "agree"}, "entrance": "PET-MAD pressed the molecule through the layer onto the slab and lifted it off in several ways, and DFT relaxed only the highest point of the lowest one or two, with the height of its centre held and springs that keep its bonds from stretching far, which can raise it. A point whose layer then moved by over 0.8 Å is passed over, so the easiest way in may be lower. It lay 3.1 Å from the slab, and at -0.62 eV against the free molecule in rev-vdW-DF2. So no clear barrier over the gas was seen, but the potential may hide one further in.", "in_rev-vdW-DF2": {"bonded": "Ir to 3 Ir; C to 1 Ir (×2)", "bonded_on_the_clean_face": "Ir to 3 Ir; C to 1 Ir (×2)", "bonds_to_the_slab_Å": {"Ir1–Ir(s)": [2.63, 2.71, 2.73], "C16–Ir(s)": [1.94], "C18–Ir(s)": [1.96]}, "own_bonds_Å": {"C2–C6": 1.51, "Ir1–O7": 2.08, "C6–O7": 1.28, "C6–C8": 1.41, "C8–C10": 1.4, "C10–C11": 1.5, "Ir1–O15": 2.07, "C10–O15": 1.28, "Ir1–C16": 2.04, "C16–O17": 1.19, "Ir1–C18": 2.03, "C18–O19": 1.2}, "bader_charge_e": -0.47, "bader_charges_e": {"Ir1": 0.71, "C2": 0.0, "C6": 0.75, "O7": -1.08, "C8": -0.06, "C10": 0.75, "C11": 0.01, "O15": -1.08, "C16": 0.79, "O17": -1.11, "C18": 0.78, "O19": -1.12}, "work_function_eV": {"the_layer_alone": 3.59, "with_it": 3.72}, "wavenumbers_cm-1": "51 62 66 72 73 95 101 127 143 157 174 178 191 219 232 253 256 262 415 426 436 448 465 502 508 527 558 587 639 670 777 924 935 1002 1010 1014 1017 1180 1257 1337 1340 1379 1418 1420 1430 1441 1509 1520 1736 1761 2913 2918 2990 2995 3040 3043 3095", "to_the_nearest_spectators_Å": ["O19–H(l) 2.31", "C8–H(l) 2.38", "H12–H(l) 2.42"], "structure_Å": "Ir1 0.00 0.00 2.07; C2 -1.63 3.54 4.02; H3 -1.88 4.11 3.10; H4 -2.42 3.71 4.76; H5 -0.67 3.92 4.41; C6 -1.50 2.09 3.64; O7 -0.40 1.80 3.04; C8 -2.56 1.21 3.91; H9 -3.41 1.62 4.45; C10 -2.59 -0.16 3.60; C11 -3.80 -0.99 3.94; H12 -4.22 -1.37 2.99; H13 -4.56 -0.41 4.48; H14 -3.50 -1.86 4.54; O15 -1.66 -0.81 3.01; C16 0.60 -1.95 1.93; O17 0.92 -2.67 2.83; C18 1.91 0.66 1.98; O19 2.65 0.86 2.90; Ir(s) -1.04 0.68 -0.25; Ir(s) 0.33 -1.73 0.02; Ir(s) 1.67 0.72 0.04; H(l) 4.43 2.12 2.14; H(l) -3.77 2.22 2.12; H(l) -6.43 -0.81 2.17"}, "run_times": ["a search for a fragment's layers with the learned potential PET-MAD (200 atoms): 5,851 s on 16 vCPUs (AMD EPYC).", "anneals by molecular dynamics, and relaxations with a learned potential, and not DFT (168 atoms): 184 s on one shared H100.", "relaxations with a learned potential, and not DFT, 2 runs (168 to 187 atoms): 2 s each on one shared H100.", "rev-vdW-DF2 relaxation of a slab in our DFT code, 12 runs (168 to 187 atoms): 226 to 1,433 s each on 16 vCPUs (AMD EPYC, Intel Xeon).", "a run of our DFT code that needed more memory, 5 runs (168 to 187 atoms): 270 to 376 s each on 16 vCPUs (AMD EPYC, Intel Xeon).", "rev-vdW-DF2 single point on a slab in our DFT code, with a search for lower electronic states, 5 runs (168 to 187 atoms): 800 to 1,170 s each on 32 vCPUs (AMD EPYC).", "a search for a fragment's poses with the learned potential PET-MAD (169 atoms): 3,458 s on 16 vCPUs (AMD EPYC).", "a search for a fragment's poses among spectators with the learned potential PET-MAD (187 atoms): 2,451 s on 16 vCPUs (AMD EPYC).", "r²SCAN+rVV10 single point on a slab in our DFT code, with a search for lower electronic states, 4 runs (168 to 187 atoms): 834 to 1,725 s each on 16 vCPUs (AMD EPYC).", "optB88-vdW single point on a slab in our DFT code, with a search for lower electronic states, 4 runs (168 to 187 atoms): 304 to 313 s each on 16 vCPUs (AMD EPYC).", "RPBE single point on a slab in our DFT code, with a search for lower electronic states, 4 runs (168 to 187 atoms): 168 to 371 s each on 16 vCPUs (AMD EPYC, Intel Xeon).", "rev-vdW-DF2 single point on a slab in our DFT code, with a search for lower electronic states, 2 runs (168 atoms): 105 to 190 s each on 16 vCPUs (AMD EPYC, Intel Xeon).", "rev-vdW-DF2 force constants of an adsorbate by finite differences in our DFT code, 4 runs (187 atoms): 1,616 to 3,456 s each on 16 vCPUs (AMD EPYC, Intel Xeon).", "rev-vdW-DF2 relaxation with a molecule's height held in our DFT code, with the learned potential PET-MAD choosing the steps, 2 runs (187 atoms): 1,126 to 1,424 s each on 16 vCPUs (AMD EPYC, Intel Xeon)."]}